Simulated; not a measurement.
{"formula": "Ta2VRu5", "space_group": "Pbam", "property": "relaxed structure and formation energy", "method": {"name": "r²SCAN", "program": "dft", "known_error": "On alloys and other crystals with few anions or none in our tests, it missed measured formation enthalpies by 0.05 eV per atom and volumes by 1.5% on average. Its competing phases and elements may have used any of our builds. Put on one zero, their energies agreed within 0.13 meV per atom in nine of ten, but about one magnetic run in fifty ended in another state."}, "notes": ["A learned potential took the relaxation's first steps, and DFT finished it. No distortion of lower symmetry was looked for, except any that an order of spins or orbitals brings, so the crystal may be unstable against one.", "The values with spin–orbit coupling rest on a further run, with no atom moved. All the others leave it out.", "The hull is built from a list of measured and predicted phases of these elements, in the same method. Most of those were relaxed by a learned potential and then loosely by DFT, which in a few left the potential's cell as it was.", "In our tests the cohesive energies of 22 transition metals missed by 0.4 eV per atom on average, and a compound carries its elements' errors in proportion.", "The states at the Fermi level are averaged over about 0.1 eV.", "A label such as Ru1 counts that element's sites, in the structure's order.", "The formation energy is relative to bcc Ta, bcc V and hcp Ru.", "Our list of phases has no other structure of this formula, so none was compared."], "structure": {"cell": {"a": 5.341, "b": 10.339, "c": 4.228}, "sites": [["Ta", "4g", 0.1522, 0.3589, 0], ["V", "2b", 0, 0, 0.5], ["Ru", "2d", 0, 0.5, 0.5], ["Ru", "4g", 0.1701, 0.1055, 0], ["Ru", "4h", 0.1208, 0.7683, 0.5]], "relaxed_in": "r²SCAN", "before_relaxation": {"source": "a guess, made by putting other elements into another crystal's structure, and relaxing or resizing it with learned potentials", "space_group": "Pbam", "cell": {"a": 5.371, "b": 10.354, "c": 4.22}, "sites": [["Ta", "4g", 0.153, 0.3585, 0], ["V", "2b", 0, 0, 0.5], ["Ru", "2d", 0, 0.5, 0.5], ["Ru", "4g", 0.1704, 0.1051, 0], ["Ru", "4h", 0.1164, 0.7671, 0.5]]}}, "values": {"formation_energy_eV_per_atom": -0.384, "energy_above_hull_meV_per_atom": 0, "cohesive_energy_eV_per_atom": 6.89, "band_gap_eV": 0.0, "states_at_fermi_level_per_eV_per_atom": 0.35, "unenhanced_sommerfeld_coefficient_mJ_per_K2_per_mol_of_atoms": 0.84, "density_g_per_cm3": 13.06, "volume_Å3_per_atom": 14.59, "magnetic_order": "none", "formation_energy_with_spin_orbit_eV_per_atom": -0.388, "band_gap_with_spin_orbit_eV": 0.0, "states_at_fermi_level_with_spin_orbit_per_eV_per_atom": 0.36, "dimensions_of_bonding": 3, "is_polar": false, "nearest_neighbours_Å": {"V–Ru": 2.48, "Ta–Ru": 2.6}, "neighbours": {"Ta": "10 Ru at 2.60 to 2.89 Å, 2 V at 3.17 Å and 1 Ta at 3.34 Å", "V": "8 Ru (2 at 2.48, 4 at 2.55 and 2 at 2.67 Å) and 4 Ta at 3.17 Å", "Ru1": "2 V at 2.67 Å, 4 Ta at 2.69 Å and 8 Ru (2 at 2.85, 4 at 2.96 and 2 at 3.14 Å)", "Ru2": "2 V at 2.55 Å, 4 Ta at 2.60 to 2.79 Å and 7 Ru at 2.84 to 2.96 Å", "Ru3": "1 V at 2.48 Å, 4 Ta (2 at 2.61 and 2 at 2.89 Å) and 8 Ru at 2.70 to 3.14 Å"}, "lowest_mixture_of_other_formulas": [{"formula": "Ta3Ru5", "space_group": "Pbam", "share_of_atoms": 0.667, "formation_energy_eV_per_atom": -0.401, "structure_is_by_analogy": true}, {"formula": "V3Ru5", "space_group": "Pbam", "share_of_atoms": 0.333, "formation_energy_eV_per_atom": -0.29, "structure_is_by_analogy": true}], "energy_above_that_mixture_meV_per_atom": -20}, "notes_on_the_results": {"notes": ["The relaxed crystal is itself among the listed phases, one built by analogy with a form of Ta₂Ru₅Ge.", "No lower state came from starting with parallel spins."]}, "run_times": {"relaxation_and_ground_state": ["The learned potential PET-OMat, first guess at the structure, which DFT may not use (16 atoms): 9 s on 4 vCPUs (AMD EPYC).", "r²SCAN single point, 2 runs (16 atoms): 21 s (150 k-points, light settings) and 34 s (48 k-points, spin-polarised) on 4 vCPUs (Intel Xeon).", "r²SCAN single point, 3 runs (16 atoms): from 10 s to 12 s (both of those: 150 k-points, spin-polarised, light settings) on 16 vCPUs (AMD EPYC), summing to 33 s.", "r²SCAN relaxation (16 atoms, 168 k-points, 6 steps): 17 s on 16 vCPUs (Intel Xeon).", "r²SCAN single point with band energies (16 atoms, 210 k-points, bands at 195 k-points): 14 s on 16 vCPUs (AMD EPYC).", "r²SCAN single point with density of states (16 atoms, 108 k-points, 864-point k-mesh for the density of states): 13 s on 16 vCPUs (AMD EPYC).", "r²SCAN+SOC single point with density of states (16 atoms, 108 k-points, 864-point k-mesh for the density of states): 54 s on 16 vCPUs (AMD EPYC).", "Together these used 39 vCPU-minutes."]}}